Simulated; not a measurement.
{"formula": "InAlAs2", "space_group": "I-42d", "property": "doping limits", "method": {"name": "r²SCAN+rVV10 supercells of the charged native defects, at one k-point, corrected for their size, and set against HSE06's band edges", "program": "VASP 6.6.1, with our DFT code for the band edges and the permittivity, and pydefect 0.10.1 for the correction", "known_error": "Where two crystals' limits differed by 0.75 eV or more, the one with the lower value had reached the higher measured carrier density in 26 of 26 p-type pairs, mostly against three oxides, and 36 of 47 n-type ones, and in wide gaps the limits can be too hopeful by 0.7 eV or more."}, "notes": ["The limits are from vacancies of In, Al and As; interstitial In, Al and As; the antisites As on Al, As on In, Al on As, In on As and In on Al. Net charges are in brackets, with any spin. With its electrons paired, each is taken at its usual charges, or, if it has none, at growing charges of both signs, up to one that is too great for it, and beyond 4 only as far as its ions' full charges lead. Unpaired electrons are tried where one of those states has a level for them. A listed state needn't be the defect's stable one anywhere in the gap, and at a high charge may include carriers that the host traps beside it. The supercell has 48 atoms, and its images lie 11.0 Å apart. There, at one mean-value k-point, away from Γ, VASP relaxed 51 defect structures with PBEsol, and then, with r²SCAN+rVV10, each defect's best at each charge that it held. A relaxation stops, often at its first step in the second functional, once it is predicted to gain under 4 meV more in the first or 8 meV in the second, and that gain is counted. One that runs out of steps may have up to 50 meV left. The size correction (after Kumagai and Oba) uses a static permittivity of 12.2 to 12.3 by axis.", "A limit is the Fermi level at which the first of these native defects costs nothing, and says nothing of whether a dopant dissolves or is shallow.", "The remaining notes are on the crystal's structure and ground state.", "The gap in r²SCAN+rVV10 is typically 20 to 30% too narrow, by our tests."], "values": {"host_band_gap_eV": 1.64, "p_type_limit_above_valence_band_eV": -0.37, "n_type_limit_below_conduction_band_eV": -0.44, "growth_for_these_limits": "the best for each doping"}, "structure": {"cell": {"a": 5.871, "c": 11.689}, "sites": [["In", "4a", 0, 0, 0], ["Al", "4b", 0, 0, 0.5], ["As", "8d", 0.2761, 0.25, 0.125]], "relaxed_in": "r²SCAN+rVV10", "starting_structure": "a calculated one from the Alexandria database"}, "ground_state": {"method": "r²SCAN+rVV10", "program": "our DFT code", "energy_above_hull_meV_per_atom": 0, "magnetic_order": "none"}, "notes_on_the_results": {"notes": ["Aligned by the mean electrostatic potential, HSE06's valence-band top lies 0.19 eV below r²SCAN+rVV10's, and its conduction-band bottom 0.11 eV above r²SCAN+rVV10's, whose gap is 1.34 eV with the supercell's settings. The chemical potentials are bounded by the crystal's competing phases, calculated in our DFT code with r²SCAN+rVV10 at 0 K. Any lower form of its own formula is ignored.", "p-type limit: −0.37 eV, counted from the valence-band top into the gap, and so inside the band. Only with the Fermi level there would interstitial Al (3+) and As on Al (2+) cost nothing. This is in the growth that favours p-type doping most, with chemical potentials, counted from the elements at 0 K, of −0.37 eV for In, −0.87 eV for Al and −0.35 eV for As, in equilibrium with solid InAs from the Materials Project.", "In that growth, with the Fermi level at the valence-band top, the formation energies, in the order in which the donors would pin it, are 1.12 eV for interstitial Al (3+), 0.75 eV for As on Al (2+), 1.05 eV for As on In (2+), 1.71 eV for interstitial In (3+), 2.19 eV for the As vacancy (3+), 2.66 eV for interstitial As (3+), 1.81 eV for interstitial Al (2+, spin 1/2), 2.10 eV for interstitial In (2+, spin 1/2), 2.30 eV for the As vacancy (2+, spin 1/2), 1.28 eV for As on Al (+, spin 1/2), 1.34 eV for As on In (+, spin 1/2), 2.84 eV for interstitial As (2+, spin 1/2), 2.04 eV for the As vacancy (+), 2.48 eV for interstitial In (+) and 2.77 eV for interstitial As (+). Where a defect costs more at a greater charge, by these energies it never takes that charge with the Fermi level in the gap. Interstitial Al (3+) has 4 As at 2.50 Å and 1 Al at 3.04 Å.", "n-type limit: −0.44 eV, counted from the conduction-band bottom into the gap, and so inside the band. Only with the Fermi level there would the Al vacancy (3−) cost nothing. This is in the growth that favours n-type doping most, with chemical potentials, counted from the elements at 0 K, of 0.00 eV for In, −0.49 eV for Al and −0.72 eV for As, in equilibrium with elemental In and solid AlAs from the Materials Project.", "In that growth, with the Fermi level at the conduction-band bottom, the formation energies, in the order in which the acceptors would pin it, are 1.33 eV for the Al vacancy (3−), 1.54 eV for the In vacancy (3−), 2.51 eV for the As vacancy (3−), 1.71 eV for In on As (2−), 3.45 eV for the As vacancy (4−, spin 1/2), 1.80 eV for the Al vacancy (2−, spin 1/2), 2.03 eV for the In vacancy (2−, spin 1/2), 2.14 eV for Al on As (2−), 2.40 eV for the As vacancy (2−, spin 1/2), 5.44 eV for interstitial As (3−), 1.82 eV for In on As (−, spin 1/2), 2.31 eV for the As vacancy (−), 2.41 eV for Al on As (−, spin 1/2), 5.03 eV for interstitial As (2−, spin 1/2) and 3.30 eV for interstitial As (−). Where a defect costs more at a greater charge, by these energies it never takes that charge with the Fermi level in the gap. Around the Al vacancy (3−), its 4 nearest As (at first 2.45 Å away) move about 0.25 Å inwards.", "In on Al (2−) and In on Al (−) are left out, since each doesn't hold that charge here, and gives electrons to the conduction band or to distant atoms. Whether a defect holds a charge was tested only in PBEsol or r²SCAN, so a state that is left out might be held with the Fermi level between r²SCAN's band edge and HSE06's. The n-type limit lies beyond r²SCAN's own band edge, so such a state could pin the Fermi level sooner.", "The remaining notes are on the crystal's structure and ground state.", "An estimate puts this formula's other structure higher. It rests on a stored DFT result in our DFT code's r²SCAN, shifted by a fit to the scale of our DFT code's r²SCAN+rVV10. Only the shift depends on a structure that a learned potential relaxed."]}, "run_times": {"this_property": ["Our DFT code, r²SCAN single point, 2 runs (8 atoms): 7 s (75 k-points) and 9 s (200 k-points) on 4 vCPUs (AMD EPYC).", "Our DFT code, r²SCAN single point with band energies, 3 runs (8 atoms): from 5 s (5×5×5 k-mesh, bands at 4 k-points) to 12 s (75 k-points, bands at 49 k-points) on 4 vCPUs (AMD EPYC), summing to 26 s.", "Our DFT code, HSE06 single point with band energies (8 atoms, 75 k-points, bands at 3 k-points): 39 s on 16 vCPUs (AMD EPYC).", "Our DFT code, r²SCAN DFPT Γ-point phonons, permittivity and Born charges with their ground state (8 atoms, 147 k-points, 8×8×8 k-mesh for the density and further k-points of its own for the field's response): 49 s on 16 vCPUs (AMD EPYC).", "pydefect, finite-size charge corrections, 81 runs: 1 to 3 s each on 4 vCPUs, summing to 2.7 min.", "Its runs, timed or not, include those on the perfect crystal, and any on an element, but not those behind its hull of competing phases."]}}